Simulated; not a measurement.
{"formula": "BiCoSe", "space_group": "P2_13", "property": "point defect", "of": {"defect": "P on Se's site"}, "method": {"name": "r²SCAN supercell at one k-point, searched from several starting structures in PBEsol, corrected for its size, and set against HSE06's band edges", "program": "VASP 6.6.1, with our DFT code for the band edges and the permittivity, and pydefect 0.10.1 for the correction", "known_error": "Twenty-four acceptors' levels were 0.26 eV from measured ones on average, and mostly too deep; formation energies were 0.5 eV off for Schottky and Frenkel pairs, nearly all in halides, and a like calculation of neutral oxygen vacancies was 0.8 eV off."}, "notes": ["Charges from +1 to −1 were calculated, in a supercell of 48 atoms whose images lie 10.6 Å apart. There, at one mean-value k-point, away from Γ, VASP relaxed eight defect structures with PBEsol, and then, with r²SCAN, the best at each charge that the defect held. A relaxation stops, often at its first step in the second functional, once it is predicted to gain under 4 meV more in the first or 8 meV in the second, and that gain is counted. One that runs out of steps may have up to 50 meV left. The size correction (after Kumagai and Oba) uses a static permittivity of 35, from our DFT code's perturbation theory with r²SCAN. That functional gives this crystal a direct gap of only 0.54 eV, so the permittivity is a rough one, from a coarse k-mesh that avoids the points of high symmetry.", "This method can miss carriers that trap themselves on low-spin Co in its oxides, so it may miss one on Co here, and a shallow level may in truth be deep.", "Only the nearest neighbours are listed, so longer bonds may be left out. HSE06 may make the gap of a non-magnetic compound of Co far too wide, as it does pyrite's by over 1 eV, so levels may lie nearer one edge or both than is given. The edges' error also passes into the formation energies of charged states, and of those with a shallow or localised carrier.", "The remaining notes are on the crystal's structure and ground state.", "Without spin–orbit coupling, the gap in r²SCAN of a compound of Pb, Bi or Po can be far wider than the real one, as it is in PbTe and Bi₂Te₃.", "With spin–orbit coupling a gap in r²SCAN is usually too narrow, so it needn't be nearer the real one than the gap without.", "r²SCAN puts the magnetic metals Cr, Fe and Co too low in energy beside many of their compounds, so this crystal's energy above the hull may be too high."], "caution": "Some of these results are doubtful; see the notes after them.", "values": {"host_band_gap_eV": 0.82, "stable_charges": [0, -1], "transition_levels": [{"charges": "0/-1", "above_valence_band_eV": 0.01, "below_conduction_band_eV": 0.82, "kind": "shallow acceptor"}], "formation_energy_with_fermi_level_at_valence_band_top_eV": {"0": 1.75, "-1": 1.75}, "formation_energy_with_fermi_level_in_mid_gap_eV": 1.34, "growth_for_these_energies": {"favours_the_defect": "most", "chemical_potentials_from_elements_at_0_K_eV": {"P": -1.37, "Se": -0.72}, "in_equilibrium_with": ["the phases into which the crystal would decompose, in its place", "elemental Bi", "elemental Co", "solid Bi₂Se₃ from the Materials Project", "solid Co₂P (structure by analogy)"]}}, "structure": {"cell": {"a": 6.133}, "sites": [["Bi", "4a", 0.3658, 0.3658, 0.3658], ["Co", "4a", 0.0172, 0.0172, 0.0172], ["Se", "4a", 0.6257, 0.6257, 0.6257]], "relaxed_in": "r²SCAN", "starting_structure": "a calculated one from the Alexandria database"}, "ground_state": {"method": "r²SCAN", "program": "our DFT code", "energy_above_hull_meV_per_atom": 115, "magnetic_order": "none"}, "notes_on_the_results": {"notes": ["Aligned by the mean electrostatic potential, HSE06's valence-band top lies 0.29 eV below r²SCAN's, and its conduction-band bottom 0.16 eV above r²SCAN's, whose gap is 0.37 eV with the supercell's settings. These values leave out spin–orbit coupling, which narrows the ground state's gap by 0.11 eV. Unless it is said below, a deep level stays put while those edges move, so its depth changes by that edge's shift.", "The level (0/−1) is shallow: no deeper state of its hole was found by a search that began in PBEsol, and a hydrogen-like model with a calculated band mass of 0.47 free-electron masses binds it by under 0.01 eV.", "At a charge of −1, it has 3 Co at 2.35 Å and 1 Bi at 2.67 Å, where Se had 3 Co at 2.45 Å and 1 Bi at 2.76 Å.", "These energies put the crystal 115 meV per atom above its competing phases of other formulas, so it is taken as level with them, which narrows the chemical potentials' range or fixes them.", "No growth is in equilibrium with so unstable a crystal. Its own atoms' chemical potentials are on average 0.12 eV higher than those that are used, and one element's may be many times that, which would shift the formation energies, but not the levels.", "The remaining notes are on the crystal's structure and ground state.", "Learned potentials relaxed some other structures of this formula and put them higher, and DFT didn't calculate them, so one may still be lower."]}, "run_times": {"this_property": ["Our DFT code, HSE06 single point with band energies (12 atoms, 54 k-points, bands at 3 k-points): 2.3 min on 16 vCPUs (Intel Xeon).", "Our DFT code, HSE06 single point (12 atoms, 54 k-points): 58 s on 16 vCPUs (Intel Xeon).", "Our DFT code, r²SCAN single point with band energies (12 atoms, 5×5×5 k-mesh, bands at 4 k-points): 24 s on 4 vCPUs (Intel Xeon).", "Our DFT code, r²SCAN DFPT permittivity and Born charges with their ground state (12 atoms, 32 k-points): 28 min on 4 vCPUs (Intel Xeon).", "Our DFT code, r²SCAN DFPT Γ-point phonons with their ground state (12 atoms, 32 k-points): 23 min on 16 vCPUs (Intel Xeon).", "pydefect, finite-size charge corrections, 7 runs: 2 to 3 s each on 4 vCPUs (AMD EPYC), summing to 15 s.", "Its runs, timed or not, include those on the perfect crystal, and any on an element, but not those behind its hull of competing phases."]}}